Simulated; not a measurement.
{"material": "Pd₃B on AlN(000-1)", "family": "contacts to nitride semiconductors", "design": {"semiconductor": "AlN", "face": "(000-1)", "contact": "Pd3B"}, "name": "Pd₃B on AlN(000-1)", "semiconductor": "AlN", "semiconductor_face": "(000-1)", "contact": "Pd3B", "contact_structure": "relaxed from COD 1511295", "contact_space_group": "Pnma", "spin": "none, so any magnetic order is left out", "terminating_element": null, "segregated_element": null, "method": "Periodic cells of alternating semiconductor and contact, each with two interfaces and its own orientation of the contact, which takes the strain. The learned potential PET-MAD chose each cell's endings and arrangement. Our DFT code then relaxed all but the semiconductor's middle in r²SCAN (PAW, 480 eV). A barrier joins r²SCAN's Fermi level to the bulk's HSE06 band edges through the electrostatic potential in that middle, with spin–orbit coupling in the valence edge. It is the named face's, and the interface energy is the mean of that face's and the opposite one's. The interface energy is against the bulk semiconductor and the strained contact, whose strain energy is the learned potential's, at the chemical potentials given, which are in the middle of any range that is left free, and against the pure element for any added atoms. That with no reservoir has each cell at the potentials that favour it least, of those that the two crystals allow. A relaxation has settled once its forces are under 0.12 eV/Å and the next step promises under 0.03 eV, or once they are under 0.35 eV/Å and two steps have gained under 0.03 eV.", "check_against_measurements": {"summary": "This method failed its comparison with measurements on such contacts. Against published electron barriers of 13 contacts on GaN and AlN, it was 1.16 eV off (root mean square), though studies of n-type and p-type layers differ by more than that among themselves. Within one study, the difference between two contacts was 1.00 eV off, which is worse than the 0.42 eV of predicting none. AlGaN₂, BN, most compounds and interface energies are unchecked. That comparison came before the search was made to favour stoichiometric faces, and a rerun of most of its cases was still worse than predicting none. The calculated gaps of GaN and AlN are 3.15 and 5.61 eV, against a measured 3.43 (Liu et al., MRS Proceedings) and 6.02 (Physical Review B 82, 075208, 2010). So these values are this method's, and aren't known to be a real contact's.", "properties": {}}, "notes": ["on this polar face the barrier is rough, as the potential's slope in the semiconductor's middle is followed in a straight line to the face", "every interface is clean and at 0 K; the search lets the outer 3 to 4 Å of each crystal mix, which for a reactive metal can take up most or all of the contact, as that may be only 11 Å thick", "the search is short and can miss the lowest arrangement, and the barriers have no image lowering or band bending", "the k-mesh is shifted to leave out the zone's centre, so states at a band's very edge aren't sampled; a negative barrier means that the Fermi level lies in the band, and its size is rough", "VASP supplied the band edges' small steps from the k-mesh to the true extrema, and the spin–orbit shift", "in choosing the cells, any more or less N than a stoichiometric face has was priced at whichever end of the semiconductor's range of chemical potentials favours it least", "the search could add or remove outer atoms, so the element that meets the contact needn't be the one that usually ends this face"], "electron_barrier_eV": 2.12, "hole_barrier_eV": 3.49, "hse06_band_gap_eV": 5.61, "interface_energy_J_per_m2": 1.81, "interface_energy_with_no_reservoir_J_per_m2": 1.93, "values_are": "means over the cells", "cells_without_a_result": 0, "barrier_standard_error_eV": 0.19, "barrier_standard_error_is": "from the 0.27 eV by which such a contact's cells usually scatter", "chemical_potentials_against_the_elements_eV": {"Al": -1.63, "N": -1.63, "Pd": -0.18, "B": -0.55}, "cells": [{"contact_face": "(011)", "contact_strains_percent": [3.0, -1.9], "area_angstrom2": 50.1, "formula": "Al54B16N54Pd42", "electron_barrier_eV": 2.14, "hole_barrier_eV": 3.47, "interface_energy_J_per_m2": 1.86, "rough_electron_barrier_at_the_opposite_face_eV": 2.73, "k_mesh": [6, 4, 1], "largest_force_eV_per_angstrom": 0.017, "relaxation_settled": true, "thickest_mixed_layer_angstrom": 0.0, "contact_atoms": 58, "contact_atoms_over_3.6_angstrom_from_the_semiconductors": 42, "structure_from_the_learned_potential": {"lattice_angstrom": [[4.659, 2.69, 0.0], [-4.659, 8.069, 0.0], [1.011, 1.685, 37.552]], "species": ["Pd", "Pd", "B", "B", "Pd", "Pd", "Pd", "Pd", "Pd", "Pd", "Pd", "Pd", "Al", "Al", "Al", "Al", "Al", "Al", "N", "N", "N", "N", "N", "N", "Al", "Al", "Al", "Al", "Al", "Al", "N", "N", "N", "N", "N", "N", "Al", "Al", "Al", "Al", "Al", "Al", "N", "N", "N", "N", "N", "N", "Al", "Al", "Al", "Al", "Al", "Al", "N", "N", "N", "N", "N", "N", "Al", "Al", "Al", "Al", "Al", "Al", "N", "N", "N", "N", "N", "N", "Al", "Al", "Al", "Al", "Al", "Al", "N", "N", "N", "N", "N", "N", "Al", "Al", "Al", "Al", "Al", "Al", "N", "N", "N", "N", "N", "N", "Al", "Al", "Al", "Al", "Al", "Al", "N", "N", "N", "N", "N", "N", "Al", "Al", "Al", "Al", "Al", "Al", "N", "N", "N", "N", "N", "N", "B", "B", "B", "B", "Pd", "Pd", "Pd", "Pd", "Pd", "Pd", "B", "B", "Pd", "Pd", "Pd", "Pd", "B", "B", "Pd", "Pd", "Pd", "Pd", "Pd", "Pd", "Pd", "Pd", "B", "B", "Pd", "Pd", "Pd", "Pd", "B", "B", "Pd", "Pd", "Pd", "Pd", "Pd", "Pd", "Pd", "Pd", "B", "B", "Pd", "Pd"], "cartesian_positions_angstrom": [[0.791, 7.639, -14.573], [2.489, 3.298, -14.528], [0.777, 5.486, -14.046], [-0.37, 10.355, -13.935], [-1.396, 5.892, -13.746], [0.498, 1.594, -13.651], [2.702, 5.79, -13.076], [-1.49, 8.694, -13.01], [-3.631, 7.073, -12.447], [0.498, 4.188, -12.408], [0.477, 7.024, -12.074], [3.184, 3.238, -12.024], [-1.52, 8.073, -10.399], [3.071, 5.386, -10.404], [1.553, 2.678, -10.228], [-0.006, 5.396, -10.209], [-4.607, 8.025, -10.186], [1.521, 8.101, -10.152], [-0.026, 3.564, -9.73], [-3.076, 8.964, -9.696], [-1.568, 6.29, -9.684], [3.122, 3.605, -9.679], [1.576, 6.274, -9.653], [-0.033, 8.959, -9.586], [-0.011, 3.579, -7.766], [-3.09, 8.961, -7.756], [-1.558, 6.29, -7.746], [3.114, 3.594, -7.747], [1.561, 6.274, -7.732], [-0.016, 8.96, -7.697], [1.553, 2.694, -7.206], [-0.003, 5.373, -7.199], [0.005, 0.011, -7.179], [-1.548, 2.687, -7.177], [-3.102, 5.378, -7.171], [-1.564, 8.064, -7.148], [1.557, 8.068, -5.259], [-1.556, 8.068, -5.249], [3.108, 5.378, -5.262], [-0.001, 5.376, -5.272], [0.002, 0.006, -5.263], [1.552, 2.691, -5.275], [0.002, 8.969, -4.69], [1.551, 0.902, -4.686], [1.551, 6.272, -4.692], [-1.55, 6.271, -4.685], [3.103, 3.584, -4.691], [0.001, 3.586, -4.692], [0.0, 8.966, -2.781], [1.553, 0.897, -2.781], [1.553, 6.276, -2.781], [-1.553, 6.276, -2.781], [3.106, 3.586, -2.781], [0.0, 3.586, -2.781], [1.553, 8.069, -2.193], [-1.553, 8.069, -2.193], [3.106, 5.38, -2.193], [0.0, 5.38, -2.193], [0.0, 0.0, -2.193], [1.553, 2.69, -2.193], [1.553, 8.069, -0.294], [-1.553, 8.069, -0.294], [3.106, 5.38, -0.294], [0.0, 5.38, -0.294], [0.0, 0.0, -0.294], [1.553, 2.69, -0.294], [0.0, 8.966, 0.294], [1.553, 0.897, 0.294], [1.553, 6.276, 0.294], [-1.553, 6.276, 0.294], [3.106, 3.586, 0.294], [0.0, 3.586, 0.294], [0.0, 8.966, 2.193], [1.553, 0.897, 2.193], [1.553, 6.276, 2.193], [-1.553, 6.276, 2.193], [3.106, 3.586, 2.193], [0.0, 3.586, 2.193], [1.553, 8.069, 2.781], [-1.553, 8.069, 2.781], [3.106, 5.38, 2.781], [0.0, 5.38, 2.781], [0.0, 0.0, 2.781], [1.553, 2.69, 2.781], [1.552, 8.07, 4.67], [-1.55, 8.07, 4.668], [3.11, 5.383, 4.67], [0.003, 5.377, 4.673], [0.002, -0.003, 4.673], [1.549, 2.692, 4.669], [-0.002, 8.962, 5.292], [1.556, 0.898, 5.278], [1.555, 6.276, 5.279], [-1.552, 6.276, 5.274], [3.102, 3.588, 5.267], [0.0, 3.586, 5.303], [3.098, 3.588, 7.14], [-1.551, 6.279, 7.152], [1.556, 6.277, 7.159], [1.559, 0.9, 7.158], [-0.007, 8.959, 7.181], [0.002, 3.588, 7.198], [-0.006, 0.018, 7.747], [-3.091, 5.377, 7.78], [0.001, 5.404, 7.789], [3.093, 5.362, 7.791], [1.573, 2.684, 7.806], [-1.57, 8.054, 7.806], [-0.019, 10.715, 9.601], [1.522, 8.101, 9.652], [-1.507, 2.686, 9.67], [0.008, 5.348, 9.67], [1.535, 2.713, 9.696], [-1.526, 8.07, 9.703], [-0.004, 8.97, 10.139], [0.005, 3.59, 10.153], [1.525, 0.895, 10.257], [1.561, 6.296, 10.263], [3.125, 3.563, 10.344], [-1.545, 6.249, 10.342], [-3.308, 8.726, 11.654], [1.824, 6.332, 11.663], [3.364, 3.486, 11.784], [-1.596, 6.046, 11.782], [-0.087, 9.646, 12.213], [-0.479, 4.025, 12.228], [2.146, 4.835, 12.982], [-2.106, 7.769, 12.983], [-2.87, 5.03, 13.214], [0.224, 1.439, 13.23], [0.782, 3.444, 13.868], [-0.217, 8.237, 13.876], [2.734, 2.446, 14.082], [-0.337, 6.05, 14.086], [-1.001, 3.361, 14.955], [-3.916, 7.061, 14.943], [3.552, 3.939, 15.486], [-2.036, 6.101, 15.483], [-1.382, 8.105, 15.667], [1.489, 4.378, 15.672], [0.905, 1.596, 16.127], [1.32, 7.221, 16.114], [-0.748, 5.404, 17.004], [3.509, 2.481, 17.011], [-3.08, 7.013, 17.572], [-1.372, 2.601, 17.583], [-2.479, 9.052, 17.821], [1.221, 5.785, 17.796], [-0.542, 8.028, 18.266], [1.126, 3.608, 18.28], [0.436, 0.967, 19.048], [-2.567, 4.616, 19.009], [0.335, 9.574, 19.428], [-0.652, 3.634, 19.451], [-0.019, 5.654, 19.691], [2.934, 1.972, 19.701], [-2.38, 7.246, 20.279], [2.74, 4.792, 20.291], [0.664, 3.021, 21.086], [0.2, 8.151, 21.067], [-1.696, 4.6, 21.645], [-0.014, 0.21, 21.732], [-1.031, 6.617, 21.897], [2.581, 3.37, 21.964], [0.837, 5.604, 22.345], [-2.177, 9.301, 22.359]]}, "structure_relaxed_in_r2scan": {"lattice_angstrom": [[4.659, 2.69, 0.0], [-4.659, 8.069, 0.0], [1.014, 1.672, 37.542]], "species": ["Pd", "Pd", "B", "B", "Pd", "Pd", "Pd", "Pd", "Pd", "Pd", "Pd", "Pd", "Al", "Al", "Al", "Al", "Al", "Al", "N", "N", "N", "N", "N", "N", "Al", "Al", "Al", "Al", "Al", "Al", "N", "N", "N", "N", "N", "N", "Al", "Al", "Al", "Al", "Al", "Al", "N", "N", "N", "N", "N", "N", "Al", "Al", "Al", "Al", "Al", "Al", "N", "N", "N", "N", "N", "N", "Al", "Al", "Al", "Al", "Al", "Al", "N", "N", "N", "N", "N", "N", "Al", "Al", "Al", "Al", "Al", "Al", "N", "N", "N", "N", "N", "N", "Al", "Al", "Al", "Al", "Al", "Al", "N", "N", "N", "N", "N", "N", "Al", "Al", "Al", "Al", "Al", "Al", "N", "N", "N", "N", "N", "N", "Al", "Al", "Al", "Al", "Al", "Al", "N", "N", "N", "N", "N", "N", "B", "B", "B", "B", "Pd", "Pd", "Pd", "Pd", "Pd", "Pd", "B", "B", "Pd", "Pd", "Pd", "Pd", "B", "B", "Pd", "Pd", "Pd", "Pd", "Pd", "Pd", "Pd", "Pd", "B", "B", "Pd", "Pd", "Pd", "Pd", "B", "B", "Pd", "Pd", "Pd", "Pd", "Pd", "Pd", "Pd", "Pd", "B", "B", "Pd", "Pd"], "cartesian_positions_angstrom": [[0.794, 7.67, -14.599], [2.445, 3.294, -14.538], [0.768, 5.51, -14.083], [-0.396, 10.356, -13.986], [-1.386, 5.912, -13.785], [0.435, 1.591, -13.707], [2.722, 5.791, -13.054], [-1.512, 8.672, -13.021], [-3.648, 7.056, -12.502], [0.516, 4.188, -12.462], [0.475, 7.017, -12.126], [3.175, 3.191, -12.05], [-1.512, 8.072, -10.431], [3.072, 5.396, -10.423], [1.55, 2.681, -10.25], [-0.0, 5.407, -10.262], [-4.598, 8.017, -10.233], [1.514, 8.094, -10.203], [-0.024, 3.572, -9.716], [-3.075, 8.964, -9.691], [-1.573, 6.283, -9.682], [3.127, 3.609, -9.683], [1.578, 6.272, -9.637], [-0.032, 8.959, -9.582], [-0.011, 3.581, -7.788], [-3.09, 8.96, -7.78], [-1.559, 6.287, -7.773], [3.116, 3.596, -7.776], [1.562, 6.273, -7.75], [-0.014, 8.96, -7.718], [1.556, 2.695, -7.198], [-0.004, 5.375, -7.186], [0.005, 0.011, -7.17], [-1.546, 2.687, -7.166], [-3.102, 5.378, -7.16], [-1.563, 8.063, -7.146], [1.556, 8.069, -5.266], [-1.558, 8.067, -5.26], [3.109, 5.378, -5.27], [-0.002, 5.377, -5.28], [0.002, 0.006, -5.272], [1.553, 2.692, -5.285], [0.0, 8.969, -4.68], [1.552, 0.902, -4.677], [1.552, 6.273, -4.681], [-1.55, 6.273, -4.674], [3.104, 3.585, -4.681], [0.002, 3.586, -4.682], [0.0, 8.966, -2.781], [1.553, 0.897, -2.781], [1.553, 6.276, -2.781], [-1.553, 6.276, -2.781], [3.106, 3.586, -2.781], [0.0, 3.586, -2.781], [1.553, 8.069, -2.193], [-1.553, 8.069, -2.193], [3.106, 5.38, -2.193], [0.0, 5.38, -2.193], [0.0, 0.0, -2.193], [1.553, 2.69, -2.193], [1.553, 8.069, -0.294], [-1.553, 8.069, -0.294], [3.106, 5.38, -0.294], [0.0, 5.38, -0.294], [0.0, 0.0, -0.294], [1.553, 2.69, -0.294], [0.0, 8.966, 0.294], [1.553, 0.897, 0.294], [1.553, 6.276, 0.294], [-1.553, 6.276, 0.294], [3.106, 3.586, 0.294], [0.0, 3.586, 0.294], [0.0, 8.966, 2.193], [1.553, 0.897, 2.193], [1.553, 6.276, 2.193], [-1.553, 6.276, 2.193], [3.106, 3.586, 2.193], [0.0, 3.586, 2.193], [1.553, 8.069, 2.781], [-1.553, 8.069, 2.781], [3.106, 5.38, 2.781], [0.0, 5.38, 2.781], [0.0, 0.0, 2.781], [1.553, 2.69, 2.781], [1.55, 8.072, 4.68], [-1.55, 8.072, 4.677], [3.11, 5.385, 4.679], [0.001, 5.376, 4.682], [0.001, -0.004, 4.683], [1.547, 2.693, 4.677], [-0.002, 8.963, 5.289], [1.556, 0.9, 5.266], [1.555, 6.278, 5.266], [-1.552, 6.278, 5.263], [3.102, 3.589, 5.254], [0.001, 3.587, 5.299], [3.097, 3.59, 7.138], [-1.551, 6.282, 7.154], [1.557, 6.28, 7.158], [1.561, 0.902, 7.159], [-0.007, 8.96, 7.203], [0.003, 3.59, 7.22], [-0.007, 0.028, 7.721], [-3.083, 5.376, 7.76], [0.003, 5.414, 7.766], [3.086, 5.36, 7.765], [1.578, 2.683, 7.783], [-1.575, 8.052, 7.785], [-0.023, 10.725, 9.591], [1.526, 8.107, 9.654], [-1.517, 2.687, 9.662], [0.008, 5.356, 9.667], [1.53, 2.715, 9.695], [-1.529, 8.074, 9.708], [-0.006, 8.983, 10.081], [-0.005, 3.596, 10.092], [1.52, 0.894, 10.237], [1.564, 6.301, 10.243], [3.121, 3.568, 10.316], [-1.542, 6.257, 10.322], [-3.319, 8.71, 11.644], [1.832, 6.337, 11.656], [3.383, 3.483, 11.77], [-1.584, 6.016, 11.778], [-0.092, 9.658, 12.21], [-0.496, 4.026, 12.224], [2.144, 4.821, 12.964], [-2.097, 7.758, 12.963], [-2.871, 5.021, 13.198], [0.229, 1.431, 13.214], [0.78, 3.425, 13.872], [-0.206, 8.221, 13.876], [2.721, 2.428, 14.053], [-0.323, 6.046, 14.055], [-0.984, 3.33, 14.966], [-3.91, 7.03, 14.954], [3.575, 3.899, 15.453], [-2.023, 6.056, 15.453], [-1.394, 8.083, 15.639], [1.506, 4.373, 15.646], [0.919, 1.598, 16.137], [1.302, 7.204, 16.123], [-0.768, 5.377, 16.981], [3.532, 2.48, 16.991], [-3.083, 7.01, 17.576], [-1.374, 2.598, 17.592], [-2.465, 9.056, 17.814], [1.204, 5.773, 17.785], [-0.545, 8.015, 18.236], [1.137, 3.598, 18.25], [0.43, 0.958, 19.042], [-2.562, 4.612, 19.003], [0.351, 9.563, 19.391], [-0.653, 3.605, 19.41], [-0.024, 5.634, 19.654], [2.943, 1.966, 19.674], [-2.363, 7.27, 20.247], [2.701, 4.791, 20.271], [0.636, 2.993, 21.051], [0.227, 8.152, 21.022], [-1.697, 4.609, 21.652], [-0.024, 0.218, 21.724], [-1.043, 6.658, 21.865], [2.543, 3.382, 21.922], [0.822, 5.616, 22.304], [-2.171, 9.305, 22.325]]}}, {"contact_face": "(010)", "contact_strains_percent": [-1.9, -4.1], "area_angstrom2": 50.1, "formula": "Al54B20N54Pd58", "electron_barrier_eV": 2.11, "hole_barrier_eV": 3.5, "interface_energy_J_per_m2": 1.76, "rough_electron_barrier_at_the_opposite_face_eV": 3.12, "k_mesh": [6, 4, 1], "largest_force_eV_per_angstrom": 0.084, "relaxation_settled": true, "thickest_mixed_layer_angstrom": 0.0, "contact_atoms": 78, "contact_atoms_over_3.6_angstrom_from_the_semiconductors": 60, "structure_from_the_learned_potential": {"lattice_angstrom": [[4.659, 2.69, 0.0], [-4.659, 8.069, 0.0], [-0.566, -3.057, 42.417]], "species": ["Pd", "Pd", "Pd", "Pd", "B", "B", "B", "B", "Pd", "Pd", "Pd", "Pd", "Pd", "Pd", "Pd", "Pd", "Al", "Al", "Al", "Al", "Al", "Al", "N", "N", "N", "N", "N", "N", "Al", "Al", "Al", "Al", "Al", "Al", "N", "N", "N", "N", "N", "N", "Al", "Al", "Al", "Al", "Al", "Al", "N", "N", "N", "N", "N", "N", "Al", "Al", "Al", "Al", "Al", "Al", "N", "N", "N", "N", "N", "N", "Al", "Al", "Al", "Al", "Al", "Al", "N", "N", "N", "N", "N", "N", "Al", "Al", "Al", "Al", "Al", "Al", "N", "N", "N", "N", "N", "N", "Al", "Al", "Al", "Al", "Al", "Al", "N", "N", "N", "N", "N", "N", "Al", "Al", "Al", "Al", "Al", "Al", "N", "N", "N", "N", "N", "N", "Al", "Al", "Al", "Al", "Al", "Al", "N", "N", "N", "N", "N", "N", "B", "B", "B", "B", "Pd", "Pd", "Pd", "Pd", "Pd", "Pd", "Pd", "Pd", "Pd", "Pd", "Pd", "Pd", "Pd", "Pd", "B", "B", "B", "B", "Pd", "Pd", "Pd", "Pd", "Pd", "Pd", "Pd", "Pd", "B", "B", "Pd", "Pd", "B", "B", "Pd", "Pd", "Pd", "Pd", "Pd", "Pd", "Pd", "Pd", "Pd", "Pd", "Pd", "Pd", "Pd", "Pd", "B", "B", "B", "B", "Pd", "Pd", "Pd", "Pd", "Pd", "Pd", "Pd", "Pd"], "cartesian_positions_angstrom": [[-2.227, 4.534, -14.796], [-1.872, 9.302, -14.79], [0.456, 5.271, -14.739], [0.106, 0.493, -14.733], [2.542, 3.307, -14.556], [-2.863, 7.329, -14.56], [-0.549, 3.291, -14.549], [0.232, 7.351, -14.559], [0.944, 8.764, -13.076], [-1.282, 7.24, -13.075], [3.299, 4.736, -13.053], [1.066, 3.225, -13.053], [-1.19, 4.669, -12.291], [3.426, 2.062, -12.288], [1.11, 6.122, -12.258], [-3.484, 8.706, -12.253], [-1.55, 8.099, -10.346], [-3.079, 5.364, -10.341], [-1.544, 2.725, -10.336], [1.587, 2.68, -10.329], [-0.014, 5.374, -10.17], [-0.011, 10.749, -10.166], [0.022, 8.931, -9.691], [-1.572, 6.311, -9.69], [0.03, 3.558, -9.684], [3.096, 3.627, -9.683], [-3.092, 8.973, -9.65], [1.568, 6.281, -9.649], [0.003, 8.948, -7.756], [-1.566, 6.288, -7.756], [0.004, 3.572, -7.753], [3.095, 3.599, -7.752], [1.561, 0.901, -7.733], [1.56, 6.281, -7.733], [-0.006, 5.378, -7.197], [4.654, 2.685, -7.198], [-3.104, 5.382, -7.169], [1.556, 2.691, -7.168], [-1.55, 8.07, -7.169], [-1.55, 2.692, -7.167], [1.554, 8.071, -5.262], [-1.551, 8.069, -5.262], [3.108, 5.38, -5.261], [-0.002, 5.379, -5.274], [-0.001, -0.002, -5.274], [1.554, 2.691, -5.261], [0.0, 8.967, -4.685], [1.551, 0.895, -4.688], [1.55, 6.275, -4.688], [-1.551, 6.275, -4.685], [3.108, 3.585, -4.685], [0.0, 3.588, -4.685], [0.0, 8.966, -2.781], [1.553, 0.897, -2.781], [1.553, 6.276, -2.781], [-1.553, 6.276, -2.781], [3.106, 3.586, -2.781], [0.0, 3.586, -2.781], [1.553, 8.069, -2.193], [-1.553, 8.069, -2.193], [3.106, 5.38, -2.193], [0.0, 5.38, -2.193], [0.0, 0.0, -2.193], [1.553, 2.69, -2.193], [1.553, 8.069, -0.294], [-1.553, 8.069, -0.294], [3.106, 5.38, -0.294], [0.0, 5.38, -0.294], [0.0, 0.0, -0.294], [1.553, 2.69, -0.294], [0.0, 8.966, 0.294], [1.553, 0.897, 0.294], [1.553, 6.276, 0.294], [-1.553, 6.276, 0.294], [3.106, 3.586, 0.294], [0.0, 3.586, 0.294], [0.0, 8.966, 2.193], [1.553, 0.897, 2.193], [1.553, 6.276, 2.193], [-1.553, 6.276, 2.193], [3.106, 3.586, 2.193], [0.0, 3.586, 2.193], [1.553, 8.069, 2.781], [-1.553, 8.069, 2.781], [3.106, 5.38, 2.781], [0.0, 5.38, 2.781], [0.0, 0.0, 2.781], [1.553, 2.69, 2.781], [1.557, 8.066, 4.677], [-1.553, 8.074, 4.677], [3.109, 5.374, 4.666], [0.005, 5.373, 4.671], [-0.003, 0.007, 4.671], [1.55, 2.694, 4.666], [0.002, 8.979, 5.261], [1.542, 0.916, 5.28], [1.565, 6.256, 5.28], [-1.54, 6.271, 5.261], [3.094, 3.59, 5.304], [-0.003, 3.573, 5.304], [-0.004, 8.974, 7.145], [-1.549, 6.269, 7.145], [1.57, 6.251, 7.163], [1.54, 0.923, 7.163], [0.007, 3.576, 7.189], [3.1, 3.598, 7.189], [1.551, 8.041, 7.681], [-1.578, 8.082, 7.681], [0.021, 5.352, 7.779], [-0.013, 0.032, 7.78], [-1.525, 2.678, 7.893], [1.557, 2.718, 7.893], [-3.117, 5.416, 9.548], [-1.525, 8.039, 9.549], [-0.037, 5.404, 9.652], [0.005, 10.712, 9.653], [-1.519, 2.682, 9.788], [1.566, 2.72, 9.789], [-1.58, 6.268, 10.029], [-0.018, 8.943, 10.03], [1.557, 6.27, 10.21], [-3.106, 8.969, 10.209], [0.013, 3.626, 10.501], [3.15, 3.574, 10.502], [1.382, 6.578, 11.599], [-2.926, 8.663, 11.597], [-0.183, 3.948, 11.913], [3.332, 3.241, 11.913], [0.254, 8.299, 12.061], [-2.001, 6.825, 12.06], [-4.252, 8.179, 13.106], [0.301, 5.672, 13.109], [-1.903, 4.129, 13.116], [2.628, 1.662, 13.115], [2.985, 4.216, 14.012], [0.487, 3.161, 14.009], [0.891, 8.222, 14.56], [-1.751, 7.417, 14.561], [-0.913, 9.819, 15.822], [1.461, 5.725, 15.718], [1.029, 1.086, 15.718], [-1.268, 5.055, 15.82], [-3.354, 7.1, 15.949], [-0.974, 2.991, 15.564], [-0.182, 6.99, 15.945], [2.106, 3.034, 15.561], [-1.756, 7.467, 17.298], [0.585, 3.402, 17.016], [0.933, 8.188, 17.299], [3.241, 4.18, 17.018], [-4.274, 7.95, 18.331], [-1.874, 3.829, 18.362], [2.382, 1.836, 18.363], [0.093, 5.767, 18.332], [-2.686, 8.294, 19.724], [-0.354, 4.251, 19.796], [-2.379, 6.2, 19.789], [-0.053, 2.178, 19.746], [3.509, 2.94, 19.798], [1.187, 6.967, 19.726], [-0.476, 8.28, 19.789], [1.862, 4.236, 19.748], [-4.226, 7.906, 21.162], [-1.918, 3.872, 21.186], [2.399, 1.773, 21.187], [0.08, 5.826, 21.163], [0.921, 8.2, 22.355], [3.255, 4.154, 22.333], [-1.749, 7.445, 22.355], [0.571, 3.421, 22.335], [-0.86, 9.778, 23.775], [1.474, 5.738, 23.768], [1.053, 1.083, 23.765], [-1.274, 5.116, 23.779], [-3.309, 7.066, 23.761], [-0.977, 3.026, 23.743], [-0.185, 7.037, 23.763], [2.141, 3.01, 23.74], [-1.756, 7.468, 25.164], [0.578, 3.421, 25.153], [0.932, 8.189, 25.164], [3.265, 4.15, 25.154], [-4.267, 7.906, 26.422], [-1.92, 3.862, 26.413], [2.393, 1.756, 26.427], [0.063, 5.805, 26.41]]}, "structure_relaxed_in_r2scan": {"lattice_angstrom": [[4.659, 2.69, 0.0], [-4.659, 8.069, 0.0], [-0.479, -3.006, 42.356]], "species": ["Pd", "Pd", "Pd", "Pd", "B", "B", "B", "B", "Pd", "Pd", "Pd", "Pd", "Pd", "Pd", "Pd", "Pd", "Al", "Al", "Al", "Al", "Al", "Al", "N", "N", "N", "N", "N", "N", "Al", "Al", "Al", "Al", "Al", "Al", "N", "N", "N", "N", "N", "N", "Al", "Al", "Al", "Al", "Al", "Al", "N", "N", "N", "N", "N", "N", "Al", "Al", "Al", "Al", "Al", "Al", "N", "N", "N", "N", "N", "N", "Al", "Al", "Al", "Al", "Al", "Al", "N", "N", "N", "N", "N", "N", "Al", "Al", "Al", "Al", "Al", "Al", "N", "N", "N", "N", "N", "N", "Al", "Al", "Al", "Al", "Al", "Al", "N", "N", "N", "N", "N", "N", "Al", "Al", "Al", "Al", "Al", "Al", "N", "N", "N", "N", "N", "N", "Al", "Al", "Al", "Al", "Al", "Al", "N", "N", "N", "N", "N", "N", "B", "B", "B", "B", "Pd", "Pd", "Pd", "Pd", "Pd", "Pd", "Pd", "Pd", "Pd", "Pd", "Pd", "Pd", "Pd", "Pd", "B", "B", "B", "B", "Pd", "Pd", "Pd", "Pd", "Pd", "Pd", "Pd", "Pd", "B", "B", "Pd", "Pd", "B", "B", "Pd", "Pd", "Pd", "Pd", "Pd", "Pd", "Pd", "Pd", "Pd", "Pd", "Pd", "Pd", "Pd", "Pd", "B", "B", "B", "B", "Pd", "Pd", "Pd", "Pd", "Pd", "Pd", "Pd", "Pd"], "cartesian_positions_angstrom": [[-2.313, 4.484, -14.82], [-1.967, 9.262, -14.814], [0.363, 5.202, -14.8], [-0.002, 0.455, -14.788], [2.471, 3.283, -14.568], [-2.939, 7.324, -14.56], [-0.611, 3.248, -14.571], [0.189, 7.296, -14.551], [0.954, 8.739, -13.042], [-1.31, 7.278, -13.039], [3.318, 4.713, -13.012], [1.046, 3.269, -13.012], [-1.244, 4.664, -12.338], [3.383, 2.03, -12.336], [1.064, 6.087, -12.351], [-3.553, 8.703, -12.34], [-1.552, 8.098, -10.354], [-3.08, 5.36, -10.35], [-1.548, 2.728, -10.35], [1.584, 2.678, -10.345], [-0.016, 5.373, -10.217], [-0.016, 10.75, -10.212], [0.02, 8.936, -9.68], [-1.57, 6.309, -9.677], [0.026, 3.562, -9.673], [3.096, 3.624, -9.673], [-3.094, 8.971, -9.649], [1.564, 6.28, -9.644], [0.006, 8.952, -7.774], [-1.562, 6.287, -7.773], [0.007, 3.574, -7.771], [3.099, 3.599, -7.771], [1.562, 0.901, -7.754], [1.561, 6.28, -7.752], [-0.003, 5.379, -7.185], [4.657, 2.687, -7.188], [-3.102, 5.382, -7.163], [1.558, 2.692, -7.163], [-1.548, 8.071, -7.164], [-1.548, 2.693, -7.162], [1.555, 8.071, -5.27], [-1.55, 8.07, -5.27], [3.109, 5.38, -5.269], [-0.001, 5.379, -5.28], [-0.0, -0.001, -5.281], [1.556, 2.692, -5.27], [0.002, 8.968, -4.677], [1.552, 0.896, -4.68], [1.552, 6.276, -4.68], [-1.55, 6.276, -4.677], [3.109, 3.586, -4.677], [0.002, 3.589, -4.676], [0.0, 8.966, -2.781], [1.553, 0.897, -2.781], [1.553, 6.276, -2.781], [-1.553, 6.276, -2.781], [3.106, 3.586, -2.781], [0.0, 3.586, -2.781], [1.553, 8.069, -2.193], [-1.553, 8.069, -2.193], [3.106, 5.38, -2.193], [0.0, 5.38, -2.193], [0.0, 0.0, -2.193], [1.553, 2.69, -2.193], [1.553, 8.069, -0.294], [-1.553, 8.069, -0.294], [3.106, 5.38, -0.294], [0.0, 5.38, -0.294], [0.0, 0.0, -0.294], [1.553, 2.69, -0.294], [0.0, 8.966, 0.294], [1.553, 0.897, 0.294], [1.553, 6.276, 0.294], [-1.553, 6.276, 0.294], [3.106, 3.586, 0.294], [0.0, 3.586, 0.294], [0.0, 8.966, 2.193], [1.553, 0.897, 2.193], [1.553, 6.276, 2.193], [-1.553, 6.276, 2.193], [3.106, 3.586, 2.193], [0.0, 3.586, 2.193], [1.553, 8.069, 2.781], [-1.553, 8.069, 2.781], [3.106, 5.38, 2.781], [0.0, 5.38, 2.781], [0.0, 0.0, 2.781], [1.553, 2.69, 2.781], [1.555, 8.066, 4.687], [-1.554, 8.072, 4.687], [3.107, 5.372, 4.671], [0.002, 5.37, 4.678], [-0.007, 0.006, 4.678], [1.548, 2.694, 4.671], [0.001, 8.98, 5.255], [1.538, 0.916, 5.268], [1.564, 6.253, 5.268], [-1.54, 6.269, 5.255], [3.09, 3.59, 5.298], [-0.004, 3.57, 5.298], [-0.009, 8.976, 7.155], [-1.548, 6.262, 7.154], [1.569, 6.246, 7.161], [1.536, 0.924, 7.161], [0.006, 3.571, 7.197], [3.097, 3.598, 7.197], [1.546, 8.036, 7.648], [-1.585, 8.079, 7.648], [0.025, 5.348, 7.762], [-0.014, 0.035, 7.762], [-1.53, 2.68, 7.882], [1.557, 2.714, 7.882], [-3.129, 5.41, 9.528], [-1.537, 8.032, 9.528], [-0.042, 5.405, 9.654], [0.003, 10.708, 9.655], [-1.533, 2.689, 9.8], [1.564, 2.706, 9.8], [-1.592, 6.265, 9.965], [-0.029, 8.936, 9.966], [1.542, 6.288, 10.198], [-3.1, 8.948, 10.199], [0.01, 3.63, 10.478], [3.15, 3.571, 10.479], [1.344, 6.627, 11.595], [-2.905, 8.606, 11.595], [-0.193, 3.954, 11.901], [3.329, 3.234, 11.902], [0.066, 8.237, 12.032], [-2.15, 6.694, 12.031], [-4.27, 8.096, 13.047], [0.219, 5.699, 13.047], [-1.912, 4.004, 13.091], [2.515, 1.717, 13.091], [3.139, 4.186, 14.057], [0.539, 3.31, 14.058], [0.948, 8.23, 14.484], [-1.713, 7.46, 14.483], [-0.878, 9.814, 15.798], [1.486, 5.704, 15.651], [1.028, 1.118, 15.652], [-1.255, 5.086, 15.797], [-3.331, 7.125, 15.862], [-0.961, 3.007, 15.571], [-0.15, 6.994, 15.864], [2.126, 3.039, 15.571], [-1.739, 7.491, 17.211], [0.599, 3.421, 17.009], [0.962, 8.192, 17.211], [3.266, 4.182, 17.01], [-4.258, 7.926, 18.292], [-1.88, 3.832, 18.307], [2.38, 1.828, 18.308], [0.082, 5.793, 18.289], [-2.666, 8.296, 19.685], [-0.342, 4.256, 19.727], [-2.363, 6.204, 19.728], [-0.042, 2.174, 19.686], [3.517, 2.949, 19.73], [1.197, 6.986, 19.681], [-0.464, 8.293, 19.73], [1.865, 4.25, 19.684], [-4.231, 7.901, 21.103], [-1.916, 3.865, 21.114], [2.391, 1.782, 21.116], [0.073, 5.827, 21.101], [0.936, 8.2, 22.288], [3.265, 4.158, 22.266], [-1.744, 7.46, 22.287], [0.578, 3.435, 22.267], [-0.853, 9.774, 23.69], [1.483, 5.736, 23.691], [1.052, 1.102, 23.687], [-1.274, 5.126, 23.695], [-3.319, 7.078, 23.682], [-0.976, 3.034, 23.67], [-0.185, 7.029, 23.685], [2.142, 3.011, 23.669], [-1.755, 7.474, 25.078], [0.574, 3.444, 25.076], [0.938, 8.182, 25.081], [3.273, 4.153, 25.073], [-4.258, 7.904, 26.345], [-1.915, 3.88, 26.367], [2.393, 1.768, 26.35], [0.072, 5.81, 26.361]]}}], "notes_on_the_results": {"notes": ["the search could add or remove atoms at the chemical potentials given, as if from a reservoir, and the interface energy includes what that gained; had the two crystals been their only source, with pure elements left over, the same cells would give 1.93 J/m², or less if those elements reacted in turn"]}, "run_times": ["structure search with the learned potential PET-MAD, 2 runs (166 to 186 atoms): 651 to 1,100 s each on 16 vCPUs (AMD EPYC, Intel Xeon).", "r²SCAN relaxation in our DFT code, 2 runs (166 to 186 atoms): 297 to 817 s each on 16 vCPUs (AMD EPYC).", "r²SCAN single point in our DFT code (166 atoms): 1,518 s on 16 vCPUs (Intel Xeon).", "r²SCAN single point in our DFT code (186 atoms): 402 s on 16 vCPUs (AMD EPYC)."]}